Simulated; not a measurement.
{"formula": "LuAu3Al7", "space_group": "R-3c", "property": "core-level shift in X-ray photoemission", "of": {"line": "Al 2p", "reference": "aluminium, in space group 225"}, "method": {"name": "r²SCAN without spin–orbit coupling, with a core electron lifted to the Fermi level on one atom in a supercell of 88 atoms, and the valence electrons relaxed (ΔSCF). Our own script subtracts the reference crystal's result", "program": "VASP 6.6.1", "known_error": "In our tests on 43 lines of metals it missed the measured shifts by 0.3 eV on average, and Pd's and Pt's in intermetallics were about 0.6 too high."}, "notes": ["The sites of Al are numbered as the structure lists them, and a value without a site is the mean over its atoms.", "A positive shift is a higher binding energy than the reference's. The initial-state part is from the level's depth in the ground state, and the screening part is positive where the hole is screened less well than in the reference. Satellites, vibrations and surfaces are left out.", "The level's depth is from the crystal's own cell, and the screening part from two runs of the supercell with the same settings, with the hole and without. There the hole's atom is a species of its own, and the others may have softer PAW files.", "The reference was calculated at its measured structure."], "values": {"binding_energy_from_the_fermi_level_eV": 72.73, "binding_energy_shift_eV": 0.03, "initial_state_part_eV": -0.13, "screening_part_eV": 0.16, "binding_energy_from_the_fermi_level_by_site_eV": {"Al1": 72.79, "Al2": 72.72}, "binding_energy_shift_by_site_eV": {"Al1": 0.09, "Al2": 0.02}, "initial_state_part_by_site_eV": {"Al1": -0.08, "Al2": -0.14}, "screening_part_by_site_eV": {"Al1": 0.17, "Al2": 0.16}, "counted_from": "the Fermi level", "reference_counted_from": "the Fermi level"}, "structure": {"cell": {"a": 8.016, "c": 20.891}, "sites": [["Lu", "6b", 0, 0, 0], ["Au", "18e", 0.3263, 0, 0.25], ["Al", "6a", 0, 0, 0.25], ["Al", "36f", 0.01, 0.2054, 0.1372]], "relaxed_in": "r²SCAN", "starting_structure": "a measured one from the Crystallography Open Database"}, "ground_state": {"method": "r²SCAN", "program": "our DFT code", "energy_above_hull_meV_per_atom": 6, "magnetic_order": "none"}, "run_times": {"this_property": ["VASP, r²SCAN ground state with its core levels, 2 runs: 12 s (1 atom, 23×23×23 k-mesh) and 7.0 min (22 atoms, 6×6×6 k-mesh) on 16 vCPUs (AMD EPYC).", "VASP, r²SCAN ΔSCF core-level binding energy from a ground state and a core-hole run, 3 runs: from 77 s (27 atoms, 4×4×4 k-mesh) to 32 min (88 atoms, 3×3×3 k-mesh) on 16 vCPUs (AMD EPYC), summing to 47 min.", "Together these used 15 vCPU-hours.", "Its runs, timed or not, include those on its reference."]}}